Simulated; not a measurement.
{"formula": "La2PdCu3Al4", "space_group": "P-4m2", "property": "electric field gradients and quadrupole couplings", "method": {"name": "r²SCAN", "program": "our DFT code", "known_error": "In our tests on 74 crystals, 83 quadrupole couplings of various elements lay typically 10% from the measured ones, and within 25% four times in five, though small ones can be far off."}, "notes": ["The gradients are for atoms at rest. Vzz is the tensor's principal value of largest size. A coupling is the size of eQVzz/h, for the isotope's tabulated quadrupole moment Q (Stone, IAEA, INDC(NDS)-0833, 2021). A site's number counts its element's sites in the structure's order.", "The gradient at Pd is what is left of large parts that cancel. In our repeats of gradients over 0.3 × 10²¹ V/m² that passed our other checks, our DFT code's and VASP's sizes differed by over a quarter at 3 of 36 sites of Pd and 12 of 55 of Pt.", "At La, Pd, Al1, Al2 and Al3, a coarser mesh of k-points may change the gradient by up to a quarter, or by 0.04 × 10²¹ V/m² where it is small."], "caution": "Some of these results are doubtful; see the notes after them.", "structure": {"cell": {"a": 4.303, "c": 10.227}, "sites": [["La", "2g", 0, 0.5, 0.25], ["Pd", "1a", 0, 0, 0], ["Cu", "1b", 0.5, 0.5, 0], ["Cu", "2g", 0, 0.5, 0.6292], ["Al", "1c", 0.5, 0.5, 0.5], ["Al", "1d", 0, 0, 0.5], ["Al", "2g", 0, 0.5, 0.875]], "relaxed_in": "r²SCAN", "starting_structure": "a calculated one from the Alexandria database"}, "values": {"sites": {"La": {"Vzz_1e21_V_per_m2": 4.92, "asymmetry": 0.01, "isotope": "139La", "quadrupole_coupling_size_MHz": 24.5, "highest_NQR_line_MHz": 5.25}, "Pd": {"Vzz_1e21_V_per_m2": 1.13, "asymmetry": 0.0, "isotope": "105Pd", "quadrupole_coupling_size_MHz": 18.0, "highest_NQR_line_MHz": 5.4}, "Cu1": {"Vzz_1e21_V_per_m2": -0.57, "asymmetry": 0.0, "Vzz_axis": "along c", "isotope": "63Cu", "quadrupole_coupling_size_MHz": 3.03, "highest_NQR_line_MHz": 1.52}, "Cu2": {"Vzz_1e21_V_per_m2": 0.92, "asymmetry": 0.33, "Vzz_axis": "along c (towards a neighbouring Al)", "isotope": "63Cu", "quadrupole_coupling_size_MHz": 4.88, "highest_NQR_line_MHz": 2.48}, "Al1": {"Vzz_1e21_V_per_m2": -1.06, "asymmetry": 0.0, "isotope": "27Al", "quadrupole_coupling_size_MHz": 3.76, "highest_NQR_line_MHz": 1.13}, "Al2": {"Vzz_1e21_V_per_m2": -0.97, "asymmetry": 0.0, "isotope": "27Al", "quadrupole_coupling_size_MHz": 3.43, "highest_NQR_line_MHz": 1.03}, "Al3": {"Vzz_1e21_V_per_m2": -0.25, "asymmetry": 0.04, "isotope": "27Al", "quadrupole_coupling_size_MHz": 0.874, "highest_NQR_line_MHz": 0.262}}}, "ground_state": {"method": "r²SCAN", "program": "our DFT code", "energy_above_hull_meV_per_atom": 46, "magnetic_order": "none"}, "notes_on_the_results": {"notes": ["At Cu2, a coarser mesh of k-points changes the gradient by 6%.", "By Löwdin's projections, Cu1's d orbitals hold 9.70 electrons, and dxy + dx²−y² − (dxz + dyz)/2 − dz² is +0.01, with z along the axis of Vzz; Cu2's d orbitals hold 9.68 electrons, and dxy + dx²−y² − (dxz + dyz)/2 − dz² is −0.01, with z along the axis of Vzz. These counts move charge from anions to cations, so they compare only between sites with like neighbours, and to about 0.03 electron. A positive imbalance makes Vzz more positive, but uneven p orbitals, which aren't counted, often outweigh it."]}, "run_times": {"this_property": ["Our DFT code, r²SCAN single point with electric field gradients (10 atoms, 2,048 k-points): 25 s on 16 vCPUs (AMD EPYC).", "Our DFT code, r²SCAN single point with electric field gradients (10 atoms, 968 k-points): 67 s on 4 vCPUs (Intel Xeon).", "Our DFT code, r²SCAN single point (10 atoms, 486 k-points): 55 s on 4 vCPUs (Intel Xeon).", "Together these used 15 vCPU-minutes."]}}